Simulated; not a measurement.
{"formula": "LiMn2Cr3O8", "space_group": "R3m", "property": "effective masses", "method": {"name": "r²SCAN+U without spin–orbit coupling or phonons, as the bare bands' conductivity masses, averaged over each edge's carriers at 300 K", "program": "The DFT code and BoltzTraP2 26.3.1"}, "notes": ["A carrier's mass is the harmonic mean over directions.", "The distance to the next band is the least at one k-point, among the states within 0.1 eV of the edge.", "A density-of-states mass is that of one band with both spins which would hold as many carriers.", "The moments are held in their order, which a real crystal may have lost at 300 K. Another order, even of nearly the same energy, can halve or double a heavy mass.", "These masses can depend strongly on the U, and with the same U two codes differed by a quarter in one of our tests. Real carriers in such a crystal may hop as small polarons, which are left out.", "Coordinates of k are in the reciprocal axes of the conventional cell.", "The remaining notes are on the crystal's structure and ground state.", "In our tests on oxides, the gap in r²SCAN with a U missed measured ones by 0.5 eV on average, and was about as often too wide as too narrow.", "r²SCAN+U can choose the wrong magnetic order, or give one to a crystal that really has none."], "caution": "Some of these results are doubtful; see the notes after them.", "structure": {"cell": {"a": 5.925, "c": 14.341}, "sites": [["Li", "3a", 0, 0, 0], ["Mn", "3a", 0, 0, 0.2558], ["Mn", "3a", 0, 0, 0.6314], ["Cr", "9b", 0.1684, 0.8316, 0.4628], ["O", "3a", 0, 0, 0.3944], ["O", "3a", 0, 0, 0.866], ["O", "9b", 0.1462, 0.8538, 0.7135], ["O", "9b", 0.1877, 0.8123, 0.2116]], "relaxed_in": "r²SCAN+U (U = 1.7 eV on Mn and 1 eV on Cr)", "starting_structure": "a calculated one from the Alexandria database"}, "values": {"electron_mass_mₑ": 1.2, "electron_masses_by_direction_mₑ": {"in the ab plane": 1.4, "along c": 0.94}, "electron_density_of_states_mass_mₑ": 1.6, "effective_density_of_conduction_states_at_300_K_per_cm3": 5.3e+19, "conduction_bottom_at": "zone-boundary point k = (0, 0.5, 1)", "distance_to_the_next_conduction_band_of_its_spin_eV": 0.52, "distance_to_the_conduction_bottom_of_the_other_spin_eV": 0.93, "hole_mass_mₑ": 3.1, "hole_masses_by_direction_mₑ": {"in the ab plane": 2.4, "along c": 7.7}, "hole_density_of_states_mass_mₑ": 4.1, "effective_density_of_valence_states_at_300_K_per_cm3": 2.1e+20, "valence_top_at": "zone-boundary point k = (0, 0.5, 1)", "distance_to_the_next_valence_band_of_its_spin_eV": 0.12, "distance_to_the_valence_top_of_the_other_spin_eV": 0.28}, "ground_state": {"method": "r²SCAN+U", "program": "dft", "energy_above_hull_meV_per_atom": 7, "magnetic_order": "ferrimagnetic"}, "notes_on_the_results": {"notes": ["HSE06 puts the valence top at Γ, so the holes' masses may differ from these.", "The gap of these bands, 1.12 eV, is well under HSE06's, 2.33, but HSE06 can overstate the gaps of such compounds, so either may be the nearer."], "on_the_method": {"known_error": "We have no test on magnets or on bands as narrow as its holes', whose masses depend strongly on the functional and the U, and whose real carriers often hop as small polarons."}}, "run_times": {"this_property": ["r²SCAN+U single point with band energies, 5 runs (14 atoms, 7×7×7 k-mesh, spin-polarised): from 22 s (bands at 44 k-points) to 57 s (bands at 253 k-points) on 16 vCPUs, summing to 3.0 min.", "BoltzTraP2, band interpolation and Boltzmann transport (14 atoms, 9 bands, 530 irreducible k-points): 7 s on 4 vCPUs (AMD EPYC).", "Together these used 48 vCPU-minutes."]}}